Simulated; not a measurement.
{"formula": "Sc4Np4O11", "space_group": "Pm", "property": "Bader charges", "method": {"name": "r²SCAN+U (U = 1 eV on Np), with Bader's analysis of the density", "program": "our DFT code", "known_error": "In our tests on over 100 crystals, our DFT code's and VASP's mean charges of an element differed by 0.01 e in the median, and by about 0.3 e at most, in perchlorates, where our DFT code's match a calculation with all the electrons."}, "notes": ["Sites are numbered by element in the order of the structure's list, and are given only where an element's atoms differ by 0.05 e or more.", "A Bader charge is not an oxidation state: in a salt it's usually smaller, and in an alloy it also counts how the atoms share the space.", "Our own script averages the atoms' charges, and gives any maximum of the density on a bond between two like atoms of a non-metal or metalloid to those atoms.", "The values leave out spin–orbit coupling.", "The remaining notes are on the crystal's structure and ground state.", "The ground state's moments on neptunium are the spins alone, without the orbital moments that spin–orbit coupling brings. The real moments on neptunium, and their order, may be quite different, or they may vanish.", "r²SCAN+U can choose the wrong magnetic order, or give one to a crystal that really has none."], "caution": "The crystal's structure or ground state is in some doubt; see the notes after the results.", "structure": {"cell": {"a": 5.6, "b": 7.995, "c": 5.798, "beta": 90.17}, "sites": [["Sc", "2c", 0, 0.2498, 0], ["Sc", "2c", 0.4986, 0.2505, 0.4996], ["Np", "1a", 0.0079, 0, 0.5515], ["Np", "1a", 0.491, 0, 0.0504], ["Np", "1b", 0.5254, 0.5, 0.9486], ["Np", "1b", 0.9924, 0.5, 0.4522], ["O", "1a", 0.5996, 0, 0.4642], ["O", "1a", 0.8956, 0, 0.9621], ["O", "1b", 0.3983, 0.5, 0.5333], ["O", "2c", 0.1894, 0.2011, 0.3044], ["O", "2c", 0.3048, 0.1987, 0.8055], ["O", "2c", 0.6911, 0.2984, 0.1932], ["O", "2c", 0.8061, 0.2996, 0.6932]], "relaxed_in": "r²SCAN+U (U = 1 eV on Np)", "starting_structure": "a calculated one from the Open Quantum Materials Database"}, "values": {"mean_charges_e": {"Sc": 1.94, "Np": 1.99, "O": -1.4}, "charges_of_unlike_sites_e": {"Sc1": 1.82, "Sc2": 2.06, "Np1": 2.14, "Np2": 2.13, "Np3": 1.82, "Np4": 1.87}, "mean_basin_volumes_Å3": {"Sc": 9.2, "Np": 19.5, "O": 12.9}, "electrons_outside_the_atoms_per_formula_unit": 0.28}, "ground_state": {"method": "r²SCAN+U", "program": "our DFT code", "energy_above_hull_meV_per_atom": 56, "magnetic_order": "antiferromagnetic"}, "notes_on_the_results": {"notes": ["The density has maxima away from the nuclei, whose 0.28 electrons per formula unit belong to no atom.", "The remaining notes are on the crystal's structure and ground state.", "The lowest calculated mixture of competing phases rests on the fitted energy of Np, with which that metal's compounds can be off by 1 eV for each of its atoms. Alloys and other metal-rich compounds of Np are left out in r²SCAN+U, and one of them might lower the mixture."]}, "run_times": {"this_property": ["Our DFT code, r²SCAN+U single point with Bader charges (38 atoms, 90 k-points, spin-polarised): 6.8 min on 16 vCPUs (Intel Xeon)."]}}